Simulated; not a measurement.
{"formula": "LaRuSb3", "space_group": "Pbcm", "property": "Mössbauer parameters", "of": {"nucleus": "99Ru"}, "method": {"name": "r²SCAN+rVV10", "program": "dft", "known_error": "In our tests its isomer shifts missed 11 measured ones by 0.06 mm/s on average, of a range of 1.9."}, "notes": ["The parameters are for atoms at rest. Velocities are for the γ ray of 89.4 keV. The coupling is eQVzz, for the excited level's tabulated quadrupole moment Q of +231 mb (Stone, IAEA, INDC(NDS)-0833, 2021).", "The isomer shift is against Ru metal, from the density at the nucleus by a straight line that is fitted to the measured shifts of 11 sites. Four of those are complex ions, which we calculated in salts of our own choice. We haven't compared this nucleus's calculated couplings with measured ones.", "Spin–orbit coupling is left out, which can move the gradients at and beside Sb. In our tests it moved some heavy elements' by next to nothing, and Bi's in Bi₂Se₃ by over half."], "values": {"sites": {"Ru": {"isomer_shift_mm_per_s": -0.63, "quadrupole_coupling_mm_per_s": 0.16, "Vzz_1e21_V_per_m2": 2.08, "asymmetry": 0.64, "Vzz_axis": "at 36° to its shortest bond (to Sb)"}}}, "structure": {"cell": {"a": 13.189, "b": 6.19, "c": 6.085}, "sites": [["La", "4d", 0.196, 0.0033, 0.25], ["Ru", "4c", 0.4053, 0.25, 0], ["Sb", "4c", 0.0009, 0.25, 0], ["Sb", "4d", 0.2906, 0.5135, 0.25], ["Sb", "4d", 0.4426, 0.9009, 0.25]], "relaxed_in": "r²SCAN+rVV10", "starting_structure": "a calculated one from the Open Quantum Materials Database"}, "ground_state": {"method": "r²SCAN+rVV10", "program": "dft", "energy_above_hull_meV_per_atom": 70, "magnetic_order": "none"}, "notes_on_the_results": {"notes": ["By Löwdin's projections, Ru's d orbitals hold 7.60 electrons, and dxy + dx²−y² − (dxz + dyz)/2 − dz² is +0.09, with z along the axis of Vzz. These counts move charge from anions to cations, so they compare only between sites with like neighbours, and to about 0.03 electron. A positive imbalance makes Vzz more positive, but uneven p orbitals, which aren't counted, often outweigh it."]}, "run_times": {"this_property": ["r²SCAN+rVV10 single point with electric field gradients, 2 runs (20 atoms): 21 s (180 k-points) and 40 s (384 k-points) on 16 vCPUs (Intel Xeon).", "r²SCAN+rVV10 single point (20 atoms, 196 k-points): 41 s on 16 vCPUs (Intel Xeon).", "Together these used 27 vCPU-minutes."]}}